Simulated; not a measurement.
{"formula": "Cd4Al6PoO12", "space_group": "I-43m", "property": "spin–orbit splittings at the band edges", "method": {"name": "r²SCAN with spin–orbit coupling", "program": "dft", "known_error": "In our tests on 11 semiconductors with no atom heavier than tellurium, r²SCAN's split-off energies were typically 5% under the measured ones (in Carrier and Wei, arXiv:cond-mat/0403409), while its gaps are usually too narrow, and its spin splittings have had only one test against measurement (Sakano et al., arXiv:1205.3005)."}, "notes": ["The bands, and so the gap, were made self-consistent with spin–orbit coupling, with no atom moved.", "Coordinates of k are in the reciprocal axes of the conventional cell.", "The remaining notes are on the crystal's structure and ground state.", "Nearly all the compounds of Po from which the hull is built are copies of like elements' compounds, so a missing competing phase is likelier than usual.", "Without spin–orbit coupling, the gap in r²SCAN of a compound of Pb, Bi or Po can be far wider than the real one, as it is in PbTe and Bi₂Te₃.", "With spin–orbit coupling a gap in r²SCAN is usually too narrow, so it needn't be nearer the real one than the gap without."], "structure": {"cell": {"a": 9.012}, "sites": [["Cd", "8c", 0.184, 0.184, 0.184], ["Al", "12d", 0.25, 0.5, 0], ["Po", "2a", 0, 0, 0], ["O", "24g", 0.1444, 0.1444, 0.423]], "relaxed_in": "r²SCAN", "starting_structure": "a guess, made by putting other elements into another crystal's structure, with its cell estimated from like compounds, by learned potentials and a fit to DFT's volumes"}, "values": {"r²SCAN_gap_without_the_coupling_eV": 2.67, "r²SCAN_gap_with_the_coupling_eV": 2.28, "valence_top_at": "near k = (0.33, 0.31, 0.31)", "conduction_bottom_at": "Γ", "valence_spin_splitting_meV": 0, "conduction_spin_splitting_meV": 0, "conduction_spin_splitting_coefficient_α_eV_Å": "under 0.05"}, "ground_state": {"method": "r²SCAN", "program": "dft", "energy_above_hull_meV_per_atom": 0, "magnetic_order": "none"}, "notes_on_the_results": {"notes": ["Without the coupling, neither edge is a threefold level that lies clear of the other bands, so no split-off energy is given.", "Spins at the valence edge: the band's two branches lie within 1 meV of each other. The edge is a valley away from the k-points at which time reversal makes them meet, so it has no linear coefficient.", "Spins at the conduction edge: the band's two branches lie within 1 meV of each other. Near Γ they have no splitting that is linear in k, or one with a coefficient under 0.05 eV Å."]}, "run_times": {"this_property": ["r²SCAN+SOC single point with band energies (23 atoms, 3×3×3 k-mesh, with a search for the band edges over many further k-points): 2.2 min on 16 vCPUs (AMD EPYC)."]}}